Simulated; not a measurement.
{"film": "amorphous InGaZnO₄", "defect": "an oxygen vacancy", "series": "Oxygen vacancies in amorphous InGaZnO₄, from site to site", "method": "Plane-wave PAW DFT in our DFT code, at the one k-point (¼, ¼, ¼) and at the film's own fixed lattice. r²SCAN found the structures, with the middle of a smooth cutoff at 330 eV in the searches and then at 540 eV. HSE06, DD-PBE0 and HISS are single points at those structures, at 510 eV. DD-PBE0 has 1/ε∞ = 0.276 of exact exchange, by the film's calculated ε∞, and HISS is a double range-separated hybrid. An even number of electrons was relaxed without spin, and then tested for a lower magnetic state in r²SCAN, but in the hybrids only at saddles with a narrow gap. \"HSE06, relaxed\" is no single point, but has each structure converged again in HSE06. At each charge DFT relaxed starting structures about the site, and for a full shell that stayed there a learned potential proposed more. The lowest form at the site was taken, which needn't be the lowest in the cell. Where hops were searched, it then settled, step by step, into any lower minimum that it reaches with its electrons kept, either over less than 0.2 eV or, if that minimum is no hop away, by a way no higher than its lowest hop. Values are for the settled form unless they say otherwise. A vacancy lies at that O site of the perfect film which is left over when all O are matched to those by the least movement, so it can move while trapped electrons stay on some of the same metals. An ionised one often settles at another site, and its main level then includes that move. Annealing, which wasn't done, would let an ionised one find lower sites and the glass close up further about it, and so raise its levels. A formation energy has the Fermi level at the conduction edge, counts O from ½O₂ and H from ½H₂ at rest, and has Kumagai and Oba's correction for a charge's images. A level (q/q′) is the Fermi level at which those charges tie. Levels are counted from the same method's conduction edge in the perfect cell, with its atoms at rest, so a negative one is in the gap and a positive one in the band. That edge is at Γ, from a 2×2×2 mesh. Electrons that spread over more than a quarter of the atoms are the band's, and give no value. Atoms' shares and charges, lengths and harmonic wavenumbers are r²SCAN's. A free energy adds the ideal gas and three modes for each atom that comes or goes, and no other change in the film's vibrations or edges. To see whether the glass itself had relaxed, each full shell's form was undone, with any missing O put back in the best of up to 25 holes. A form one hop away wasn't, and may include such a gain. It's the end of one of the lowest few hops, and others may end lower. In, Ga and Zn count as bonded to O within 2.65, 2.35 and 2.5 Å, and to H within 2.45, 2.2 and 2.25. A bond to O is broken or made if it passes that by 0.15 Å on both sides. Coordinates are in Å from the O, the vacant site, the H or the middle of two H.", "film's_making": "The film is modelled by 8 cubic, periodic and stoichiometric cells of 168 atoms, with no surface and no hydrogen of their own. A learned potential cooled each from a melt, at 10 K/ps from 1,900 to 700 K, at no pressure. r²SCAN relaxed the cells to zero pressure, though a cube keeps a shear stress of about 1 GPa, and aged them: it put a vacancy (neutral, and +2) or a proton at each O, or a hydride beside each metal atom, relaxed, undid that and relaxed again, and kept any form that was over 0.04 eV lower with no O–O or metal–metal bond. A wider search can still find lower ones. A sputtered or ALD film isn't made so, and its structure may differ.", "known_errors": "At 34 sites r²SCAN's search was repeated with twice the effort and another seed. Of their 60 forms, 49 kept their energy within 0.05 eV. Seven came out lower, by up to 0.4 eV (about 30% of r²SCAN's gap), and four higher, by up to 0.75. Forms in five compositions were relaxed again in cells eight times as large, in r²SCAN at the lower cutoff and with no new search. Some bare vacancies then gave their electrons to the band, and fell by 0.4 to 1.5 eV (30% of r²SCAN's gap or more), so the small cell can hold forms that a film wouldn't. They were all three neutral ones whose filled level lay within 0.3 eV of the conduction edge, three of 13 from there to 0.7, and seven of nine at +1 within 0.6, but none of 13 deeper forms. With electrons kept at the defect, 39 levels moved by 0.05 eV (root mean square; 4% of that gap), and 81 formation energies by 0.06, but 20 others, in which more than five atoms move over 0.5 Å, by 0.18 (15%). At the same structures, 16 r²SCAN levels differed in VASP by 0.04 eV, and 40 formation energies by 0.07 (root mean squares; 3 and 5% of the gap). From each method's conduction edge, 29 levels lay on average 0.57 eV higher in r²SCAN than in the RPA with G₀W₀'s edge, and 0.40 higher in HSE06 (19 and 14% of G₀W₀'s gap). DD-PBE0's and HISS's differed from the RPA's by 2 and 5% of it (root mean squares), though their gaps are 17% wider. Where the ionised vacancy barely stays at its site, how far it settles depends on the search. ", "lab_check": "We found no measured thermodynamic level or formation energy of this defect in an amorphous film, so those and their trends with composition are unchecked. In crystalline ZnO, each method makes the vacancy deep, with no stable +1 charge, as is observed. Its filled level's depth there was 32% (1.0 eV) less than its absorption peak's energy in HSE06, which misses our bar of 0.8 eV, and 9 to 11% less in DD-PBE0 and HISS. With no bar set, 53 neutral vacancies' filled levels in amorphous InGaZnO₄ were compared with the mean optical depths of states in two sorts of transistor, which were put down to vacancies only by comparison with DFT. On average HSE06's were 17 and 31% too shallow, DD-PBE0's 36 and 13% too deep, and HISS's within 15%. HSE06's gap of amorphous InGaZnO₄ is 21% under measured ones, and DD-PBE0's and HISS's are 8 to 9% over.", "cell": {"atoms": "In24 Ga24 Zn24 O96", "side_Å": 12.84, "film's_density_g/cm³": 5.84}, "site": "cell 5, site 152 (InGaZn), an O that was chosen at random, apart from its cell's others", "that_O_in_the_perfect_film": {"its_metals_(and_how_many_O_each_has)": "Ga at 1.89 Å (5 O), Zn at 2.02 Å (5 O), In at 2.18 Å (6 O)", "Bader_charge_e": -1.3, "electron's_potential_energy_over_the_mean_at_O_eV": 0.31, "atoms_within_3.5_Å_xyz": "O 0.00 0.00 0.00; Ga -1.56 -0.95 0.50; Zn 1.10 0.57 1.60; In 1.10 -0.71 -1.75; Ga -1.46 1.43 -1.68; O -2.54 -0.09 -0.96; O -0.39 0.35 -2.76; O -0.40 -2.52 1.34; O -2.15 0.14 1.95; O 1.70 -2.42 -0.68; O -0.11 2.26 2.07; O 2.07 1.45 -1.85; Ga -1.89 1.98 1.73; O 2.61 -0.95 1.70; O -2.23 2.39 -0.11; O 0.39 -0.46 3.25; Ga 0.25 -3.42 -0.23"}, "cell's_gap_eV": {"r²SCAN": 1.36, "HSE06": 2.48, "DD-PBE0": 3.43, "HISS": 3.39, "HSE06, relaxed": 2.52}, "calculated_static_permittivity_in_the_correction": 13.1, "charges": [{"charge": "+2", "starting_structures": "29, of which 4 went to another place or bonding", "film's_change": {"furthest_move": "In by 0.79 Å", "move_over_0.5_Å": "1 In and 1 Zn", "bonds_broken": "2 In–O and 1 Ga–O", "bonds_made": "1 In–O and 1 Ga–O"}, "atoms_within_3.5_Å_xyz": "Ga -1.90 -1.14 0.62; In 1.32 -0.78 -1.93; O -2.38 -0.17 -0.89; Zn 1.45 0.82 2.09; O 1.56 -2.14 -0.41; O -0.36 0.25 -2.64; Ga -1.46 1.47 -1.74; O -2.01 0.15 1.93; O -0.56 -2.37 1.37; O 0.04 2.27 1.98; O 2.13 1.27 -1.80; Ga -1.76 1.99 1.71; O -2.15 2.36 -0.13; Ga 0.14 -3.30 -0.18; O 2.65 -0.83 1.83; O 0.44 -0.38 3.30", "formation_energy_eV": {"r²SCAN": 3.73, "HSE06": 3.95, "DD-PBE0": 4.8, "HISS": 5.03, "HSE06, relaxed": 4.01}, "of_which_the_images'_correction_in_r²SCAN_eV": 0.4, "a_lower_form_one_hop_away": {"hop": "the vacancy moves", "barrier_in_r²SCAN_eV": 0.77, "formation_energy_eV": {"r²SCAN": 3.32, "HSE06": 3.54, "DD-PBE0": 4.4, "HISS": 4.65, "HSE06, relaxed": 3.6}}}, {"charge": "+1", "starting_structures": "3, of which 3 gave electrons to the conduction band", "no_form": "r²SCAN found none here, and the hybrids weren't tried."}, {"charge": "0", "starting_structures": "31, of which 4 gave electrons to the conduction band", "trapped_electrons": {"of_the_highest_filled_level": "Ga with 4 O has 24% (and gains 0.71 e), In with 5 O has 11% (and gains 0.32 e)", "closest_of_those_metals": "Ga–In at 3.27 Å, against 3.48 in the perfect film"}, "film's_change": {"furthest_move": "Zn by 0.40 Å"}, "atoms_within_3.5_Å_xyz": "Ga -1.48 -0.94 0.39; In 1.01 -0.75 -1.71; Zn 1.31 0.70 1.91; O -2.57 -0.02 -1.01; O -0.41 0.39 -2.74; O -2.07 0.14 1.90; Ga -1.56 1.51 -1.79; O -0.31 -2.59 1.39; O -0.05 2.24 2.01; O 1.73 -2.42 -0.64; O 2.02 1.45 -1.81; Ga -1.85 1.98 1.69; O 2.63 -0.87 1.75; O -2.22 2.41 -0.14; O 0.43 -0.44 3.28; Ga 0.26 -3.44 -0.21", "trapped_electrons'_Kohn–Sham_level_eV": {"r²SCAN": -0.26, "HSE06": -0.68, "DD-PBE0": -1.46, "HISS": -1.02, "HSE06, relaxed": -0.97}, "formation_energy_eV": {"r²SCAN": 4.34, "HSE06": 4.15, "DD-PBE0": 4.23, "HISS": 4.61, "HSE06, relaxed": 4.14}}], "level_(+2/0)_from_the_conduction_edge_eV": {"r²SCAN": 0.31, "HSE06": 0.1, "DD-PBE0": -0.29, "HISS": -0.21, "HSE06, relaxed": 0.06}, "that_level_with_the_lower_forms_one_hop_away_eV": {"r²SCAN": 0.51, "HSE06": 0.31, "DD-PBE0": -0.09, "HISS": -0.02, "HSE06, relaxed": 0.27}, "stable_charge_at_the_conduction_edge,_before_any_hop": {"r²SCAN": "+2", "HSE06": "+2", "DD-PBE0": "0", "HISS": "0", "HSE06, relaxed": "+2"}, "those_methods_agree_on_it": false, "repeats": [{"method": "Exact exchange with RPA correlation in our DFT code, on r²SCAN's orbitals, with a screening cutoff of 200 eV and at the same k-point and structures. The program warns of so coarse a mesh, but in one InGaZnO₄ cell a 2×2×2 one moved a level and two barriers by under 0.01 eV (about 1% of a barrier). The gap and the edge are G₀W₀'s, on r²SCAN, with a 2×2×2 mesh and a screening cutoff of 100 eV, and the images' correction is r²SCAN's.", "cell's_gap_eV": 2.97, "level_(+2/0)_from_the_conduction_edge_eV": -0.23}], "notes": ["At charge 0, in r²SCAN, the highest filled level lies over the conduction edge or within 0.3 eV of it, so in a larger cell the band may take its electrons.", "At charge 0, r²SCAN's search found a way under 0.2 eV high on which it gives electrons to the conduction band."], "note_on_the_runs": "A run of rough relaxations has up to four, with the time of all and the steps of the longest.", "run_times": ["rough r²SCAN relaxations of a search, in our DFT code, 8 runs (167 to 168 atoms): 52 to 436 s each on 4 vCPUs (AMD EPYC).", "relaxations with a learned potential, and not DFT, 2 runs (167 atoms): 5 to 6 s each on one shared H100.", "rough r²SCAN relaxations of a search, in our DFT code, 16 runs (167 to 168 atoms): 43 to 228 s each on 8 vCPUs (AMD EPYC).", "r²SCAN relaxation and single point, in our DFT code, 2 runs (167 atoms): 244 to 247 s each on 8 vCPUs (AMD EPYC).", "single points in HSE06, DD-PBE0, HISS, with the search for lower states, in our DFT code, 2 runs (167 to 168 atoms): 46 s each on one H200.", "HSE06 relaxation and single point, in our DFT code, 3 runs (167 to 168 atoms): 19 to 25 s each on one H200.", "single points in HSE06, DD-PBE0, HISS, with the search for lower states, in our DFT code (167 atoms): 70 s on one H100.", "the molecule O₂ in each method, in our DFT code (2 atoms): 231 s on 8 vCPUs (AMD EPYC).", "r²SCAN force constants by finite differences, in our DFT code (168 atoms): 210 s on 8 vCPUs (AMD EPYC).", "single point with r²SCAN, then GW, in our DFT code (168 atoms): 38 s on one H200.", "single point with r²SCAN, then the RPA, in our DFT code, 2 runs (167 atoms): 82 to 87 s each on one H200.", "r²SCAN relaxation and single point, in our DFT code (168 atoms): 12 s on one H200.", "single points in r²SCAN, HSE06, DD-PBE0, HISS, with the search for lower states, in our DFT code (168 atoms): 130 s on one H100.", "single points in HSE06, with the search for lower states, in our DFT code (168 atoms): 35 s on one H200."]}